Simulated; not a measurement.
{"fragment": "ScBr3", "formula": "ScBr3", "covered_by": "H*, 12 in the cell, or 10.3 a nm²", "face": "Al₃Sc(111)", "about": "Part of a network of reactions for the thermal atomic layer deposition of Al3Sc on itself. The slab was cut from the crystal at rev-vdW-DF2's lattice (a = 4.094 Å), and is 7.3 Å thick, with its lowest 50% of atoms held and Al and Sc outermost. In rev-vdW-DF2 it had the lowest surface energy of 9 endings of 5 low-index faces that aren't polar, each in its smallest cell, at chemical potentials midway between those of the film's equilibria with its two neighbouring solids. In rev-vdW-DF2's tests of this slab with Cl, CO and an adatom, a finer k-mesh than the energies' moved an energy of adsorption by up to 0.03 eV (2.3%), a wider cell (where the site was the same) by 0.04 eV (2.8%), and more held layers by 0.11 eV (7.6%), where the percentages are of those energies' mean size.", "method": "Plane-wave PAW DFT in our DFT code. rev-vdW-DF2 made the structures and vibrations, from starts that learned potentials proposed, and r²SCAN+rVV10, optB88-vdW and RPBE are single points on those structures. optB88-vdW is close kin to rev-vdW-DF2, so their agreement shows little. RPBE has no dispersion, so it binds large fragments too weakly, to the slab and to each other. A star marks what is adsorbed. Energies are electronic, with no zero-point energy unless they say so. PET-MAD ran with D3 dispersion. The slab is Al48Sc16, with its lowest 32 atoms held, in a cell of 1.16 nm² by 27.5 Å, with a dipole correction. Its k-mesh is 2×2 shifted for structures and 3×3 shifted for energies, which are extrapolated from a Gaussian smearing of 0.2 eV. Each energy had a search for lower electronic states. rev-vdW-DF2's also tested for a magnet, and the other methods have spin only where it found one. In a bond or a structure the slab's atoms are marked (s) and the layer's (l), and z is from the slab's highest atom under the layer alone. Atoms count as bonded within 1.22 times the sum of their covalent radii plus 0.1 Å, and hollows of different stacking aren't told apart. Wavenumbers are with the slab held still, so by the reduced mass the stretch of a bond to one of its atoms is too low, by up to about half where that atom is much the lighter. The layer is held still too, so the stretch of a heavy atom's bond to one of its light atoms can be several times too low. The layer's copies are spectators, and whatever the equation names is added to them. Every structure has that same count, which stay whole on the slab but are arranged anew, and its energy is taken against the layer alone, as its own search arranged it, which needn't be the lowest way. What is added can squeeze the spectators into the rest of a small cell, which can cost more than on a wide face at this coverage. Only a metal atom that is added, bare or in a complex, may bond to spectators, and not if one of its ligands is their like. Any other bond to one counts as another species, and so as another step. Whether such a layer would form, or last at a process's temperature, isn't tested here.", "the_layer_alone_in_rev-vdW-DF2": {"copies_by_their_bonds": {"H to 2 Al and 1 Sc": 12}}, "known_errors": ["Against 9 binding energies of H, O and small molecules on Ru, Rh and Ir, derived from measurements, the mean absolute error was 0.33 eV (29% of the mean size) in rev-vdW-DF2, 0.49 (43%) in r²SCAN+rVV10, 0.33 (29%) in optB88-vdW and 0.29 (25%) in RPBE. In rev-vdW-DF2, all of them were too strong. RPBE's error is mostly that of NH₃ and two alkanes, which it binds too weakly or not at all. In rev-vdW-DF2, 7 differences between them of over 0.2 eV (0.61 on average) were 25% off, and 100% had the right sign. So rev-vdW-DF2 missed our pass mark (0.2 eV and 25%, with differences under 50% off and 85% right in sign). Trends between faces are barely tested. No measured case had a halogen, a precursor or a large ligand, or was on Mo or a compound.", "In all 26 whole reactions that were checked against tabulated enthalpies (of metal halides, carbonyls and RuO₄), all four methods put the way from the gaseous precursor to the film too far uphill, by a mean 1.6 to 1.9 eV a molecule (47% to 57% of the mean size). Their spread doesn't show this error, and how it's shared among the steps is unknown.", "That check is of clean faces. Among spectators only two values were checked, water's binding among O on Ru and CO's barrier to burning among O on Rh (with 0.44 of a layer, against the measured 0.5), and the mean absolute error was 0.18 eV (20% of the mean size) in rev-vdW-DF2, 0.33 (37%) in r²SCAN+rVV10, 0.18 (21%) in optB88-vdW and 0.27 (30%) in RPBE. These are too few for a pass.", "A lower arrangement may exist. A fragment that is no step's reactant has seldom had such a start.", "Of 161 random states and tops on covered faces, a search twice as long from another seed found one lower by over 0.1 eV for 29 (18%), by 1.12 eV at most, and only a higher one for 25. It found one for 1 of the 2 that had none.", "In 14 random cases with no spin in the narrower cells, VASP's r²SCAN+rVV10 gave the saddles' heights over their two ends within 0.008 eV of this program's on average (1.0% of their mean size), and 0.04 eV at worst."], "search": "The learned potential PET-MAD relaxed 56 starts, and then 32 changes to the lowest. The starts brought the free molecule down onto the layer or into a hole in it, or took its poses from the clean face, so a lower form may lie behind a barrier. Another learned potential relaxed the lowest again. DFT relaxed 6 of the proposed structures.", "reaction": "ScBr3(g) → ScBr3*", "its_energy_eV": {"covered": {"rev-vdW-DF2": -2.58, "r²SCAN+rVV10": -2.67, "optB88-vdW": -2.79, "RPBE": -1.33, "range": "1.46 eV, 62% of their mean size (0.21 eV without RPBE)", "signs": "agree"}, "clean": {"rev-vdW-DF2": -3.21, "r²SCAN+rVV10": -3.36, "optB88-vdW": -3.29, "RPBE": -1.97}}, "rise_from_the_clean_face_eV": {"rev-vdW-DF2": 0.63, "r²SCAN+rVV10": 0.69, "optB88-vdW": 0.5, "RPBE": 0.64, "range": "0.19 eV, 31% of their mean size (0.19 eV without RPBE)", "signs": "agree"}, "entrance": "PET-MAD pressed the molecule through the layer onto the slab and lifted it off in several ways, and DFT relaxed only the highest point of the lowest one or two, with the height of its centre held and springs that keep its bonds from stretching far, which can raise it. A point whose layer then moved by over 0.8 Å is passed over, so the easiest way in may be lower. It lay 3.5 Å from the slab, and at -0.55 eV against the free molecule in rev-vdW-DF2. So no clear barrier over the gas was seen, but the potential may hide one further in.", "in_rev-vdW-DF2": {"bonded": "Sc to 3 Al; Br to 1 Sc (×3)", "bonded_on_the_clean_face": "Sc to 3 Al; Br to 1 Sc (×3)", "bonds_to_the_slab_Å": {"Sc1–Al(s)": [2.91, 2.92, 2.92], "Br2–Sc(s)": [2.84], "Br3–Sc(s)": [2.85], "Br4–Sc(s)": [2.85]}, "own_bonds_Å": {"Sc1–Br2": 2.58, "Sc1–Br3": 2.58, "Sc1–Br4": 2.58}, "bader_charge_e": "not given, as its basins were doubtful", "work_function_eV": {"the_layer_alone": 4.08, "with_it": 4.88}, "wavenumbers_cm-1": "53 56 56 70 70 98 98 101 127 243 262 262", "to_the_nearest_spectators_Å": ["Br3–H(l) 2.77", "Br4–H(l) 2.77", "Br4–H(l) 2.77"], "structure_Å": "Sc1 0.00 0.00 2.26; Br2 -2.11 1.22 3.10; Br3 0.00 -2.43 3.11; Br4 2.11 1.22 3.11; Al(s) -0.01 1.63 -0.17; Al(s) 1.40 -0.81 -0.16; Al(s) -1.41 -0.81 -0.16; Sc(s) -2.83 1.63 0.39; Sc(s) 0.00 -3.26 0.38; Sc(s) 2.83 1.63 0.38; H(l) -1.84 -3.28 1.21; H(l) 1.93 3.23 1.21; H(l) 3.80 0.08 1.22"}, "run_times": ["a search for a fragment's layers with the learned potential PET-MAD (91 atoms): 872 s on 16 vCPUs (AMD EPYC).", "anneals by molecular dynamics, and relaxations with a learned potential, and not DFT (76 atoms): 127 s on one shared H100.", "relaxations with a learned potential, and not DFT, 2 runs (76 to 80 atoms): 1 to 2 s each on one shared H100.", "rev-vdW-DF2 relaxation of a slab in our DFT code, 11 runs (76 to 80 atoms): 28 to 357 s each on 16 vCPUs (AMD EPYC, Intel Xeon).", "rev-vdW-DF2 single point on a slab in our DFT code, with a search for lower electronic states, 5 runs (76 to 80 atoms): 18 to 645 s each on 16 vCPUs (AMD EPYC, Intel Xeon).", "a search for a fragment's poses with the learned potential PET-MAD (68 atoms): 714 s on 16 vCPUs (AMD EPYC).", "a search for a fragment's poses among spectators with the learned potential PET-MAD (80 atoms): 291 s on 16 vCPUs (Intel Xeon).", "r²SCAN+rVV10 single point on a slab in our DFT code, with a search for lower electronic states, 3 runs (76 to 80 atoms): 82 to 369 s each on 16 vCPUs (AMD EPYC, Intel Xeon).", "optB88-vdW single point on a slab in our DFT code, with a search for lower electronic states, 3 runs (76 to 80 atoms): 32 to 176 s each on 16 vCPUs (AMD EPYC, Intel Xeon).", "RPBE single point on a slab in our DFT code, with a search for lower electronic states, 3 runs (76 to 80 atoms): 20 to 385 s each on 16 vCPUs (AMD EPYC, Intel Xeon).", "rev-vdW-DF2 force constants of an adsorbate by finite differences in our DFT code (80 atoms): 210 s on 16 vCPUs (AMD EPYC).", "rev-vdW-DF2 relaxation with a molecule's height held in our DFT code, with the learned potential PET-MAD choosing the steps, 2 runs (80 atoms): 107 to 373 s each on 16 vCPUs (Intel Xeon)."]}